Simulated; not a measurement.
{"formula": "CsNaHfSe3", "space_group": "Cmcm", "property": "spin–orbit splittings at the band edges", "method": {"name": "r²SCAN with spin–orbit coupling", "program": "dft", "known_error": "In our tests on 11 semiconductors with no atom heavier than tellurium, r²SCAN's split-off energies were typically 5% under the measured ones (in Carrier and Wei, arXiv:cond-mat/0403409), while its gaps are usually too narrow, and its spin splittings have had only one test against measurement (Sakano et al., arXiv:1205.3005)."}, "notes": ["The bands, and so the gap, were made self-consistent with spin–orbit coupling, with no atom moved.", "The crystal has an inversion, which with time reversal keeps every level twofold, so no band's spins are split.", "Coordinates of k are in the reciprocal axes of the conventional cell.", "The remaining notes are on the crystal's structure and ground state.", "The gap in r²SCAN+rVV10 is typically 20 to 30% too narrow, by our tests."], "values": {"r²SCAN_gap_without_the_coupling_eV": 1.97, "r²SCAN_gap_with_the_coupling_eV": 1.96, "valence_top_at": "zone-boundary point k = (0, 1, 0)", "conduction_bottom_at": "Γ", "valence_spin_splitting_meV": 0, "valence_spin_splitting_coefficient_α_eV_Å": 0, "conduction_spin_splitting_meV": 0, "conduction_spin_splitting_coefficient_α_eV_Å": 0}, "structure": {"cell": {"a": 7.585, "b": 13.81, "c": 7.281}, "sites": [["Cs", "4c", 0, 0.24, 0.25], ["Na", "4c", 0, 0.9299, 0.25], ["Hf", "4c", 0, 0.5523, 0.25], ["Se", "4c", 0, 0.7288, 0.25], ["Se", "8e", 0.2666, 0, 0]], "relaxed_in": "r²SCAN+rVV10", "starting_structure": "a calculated one from the Alexandria database"}, "ground_state": {"method": "r²SCAN+rVV10", "program": "dft", "energy_above_hull_meV_per_atom": 43, "magnetic_order": "none"}, "notes_on_the_results": {"notes": ["Without the coupling, neither edge is a threefold level that lies clear of the other bands, so no split-off energy is given."]}, "run_times": {"this_property": ["r²SCAN single point, 2 runs (12 atoms): 7 s (36 k-points) and 13 s (5×5×5 k-mesh) on 4 vCPUs (AMD EPYC).", "r²SCAN single point with band energies, 2 runs (12 atoms, 36 k-points): 8 s (bands at 8 k-points) and 12 s (bands at 33 k-points) on 4 vCPUs (AMD EPYC).", "r²SCAN+SOC single point with band energies (12 atoms, 36 k-points, with a search for the band edges over many further k-points): 22 s on 16 vCPUs (Intel Xeon).", "Together these used 8.5 vCPU-minutes."]}}